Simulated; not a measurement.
{"formula": "Co2Mn3O8", "space_group": "Pmn2_1", "property": "quasiparticle band gap", "method": {"name": "G₀W₀ from r²SCAN, without phonons or spin–orbit coupling, but for the values that name the coupling", "program": "VASP 6.6.1", "known_error": "In our tests on 16 magnetic insulators of 3d metals, G₀W₀ from r²SCAN missed the measured gap, mostly an optical one, by 0.35 eV on average and by 1.1 at worst, and was usually too narrow."}, "notes": ["The least direct gap is taken within one spin.", "VASP gives the quasiparticle levels, in the ground state's magnetic order, and our own scripts extrapolate them in k-points and basis and interpolate them between k-points.", "Coordinates of k are in the reciprocal axes of the conventional cell.", "The remaining notes are on the crystal's structure and ground state.", "r²SCAN+U can choose the wrong magnetic order, or give one to a crystal that really has none."], "caution": "Some of these results are doubtful; see the notes after them.", "structure": {"cell": {"a": 5.745, "b": 4.915, "c": 9.324}, "sites": [["Co", "2a", 0, 0.1712, 0], ["Co", "2a", 0, 0.173, 0.3958], ["Mn", "2a", 0, 0.8235, 0.6826], ["Mn", "4b", 0.2405, 0.6667, 0.1846], ["O", "2a", 0, 0.1582, 0.7901], ["O", "2a", 0, 0.493, 0.5771], ["O", "2a", 0, 0.5411, 0.0706], ["O", "2a", 0, 0.8099, 0.2929], ["O", "4b", 0.2216, 0.016, 0.5657], ["O", "4b", 0.237, 0.655, 0.7881]], "relaxed_in": "r²SCAN+U (U = 2.3 eV on Co and 1.7 eV on Mn)", "starting_structure": "a measured one from the Crystallography Open Database"}, "values": {"band_gap_eV": 1.31, "gap_type": "indirect, but nearly direct", "valence_top_at": "Γ", "conduction_bottom_at": "zone-boundary point k = (0.5, 0.5, 0)", "least_direct_gap_eV": 1.38, "least_direct_gap_at": "zone-boundary point k = (0.5, 0.5, 0)", "numerical_error_eV": 0.08, "band_gap_with_spin_orbit_eV": 1.3, "band_gap_in_r²SCAN_eV": 0.91, "distance_between_the_two_spins'_valence_tops_eV": 0.8, "distance_between_the_two_spins'_conduction_bottoms_eV": 0.13, "quasiparticle_weight_at_valence_top": 0.6, "quasiparticle_weight_at_conduction_bottom": 0.67}, "ground_state": {"method": "r²SCAN+U", "program": "our DFT code", "energy_above_hull_meV_per_atom": 0, "band_gap_eV": 1.53, "magnetic_order": "ferrimagnetic"}, "notes_on_the_results": {"notes": ["The d orbitals of Co and Mn are filled as in the ground state, but neither r²SCAN nor G₀W₀ has a U.", "Both edges belong to the majority spin.", "In r²SCAN+U the valence-band top lies elsewhere, at the zone-boundary point k = (0.5, 0.5, 0.5).", "The valence top of the majority spin lies 0.80 eV above the other spin's, and the conduction bottom of the majority spin lies 0.13 eV below the other spin's. The two bottoms lie 0.60 eV apart in r²SCAN+U and 0.08 eV apart in r²SCAN.", "By their charge within the atoms' spheres, the states at the top are 76% Co d and 12% O p, and those at the bottom 56% Mn d, 13% Co d and 13% O p. Those at the other spin's bottom are 82% Mn d. In these runs r²SCAN's own gap is 0.91 eV, and these two states lie 0.97 eV apart in it. The electrons' permittivity ε∞, in the RPA on r²SCAN's orbitals, is 8.4 on the finest mesh. The quasiparticles' weights Z are 0.60 at the top and 0.67 at the bottom.", "Convergence: meshes of 8 and 12 k-points, with the screening and the empty bands cut off at 100 eV, put the two edge states 1.52 eV apart. Extrapolating the mesh changes that by −0.01 eV, and extrapolating the basis by −0.20 eV. These steps are numerical, and only their sum is G₀W₀'s gap. The basis's effect was found on a coarse mesh, with cutoffs of up to 330 eV, and carried to these states by a fit on their orbitals. The gap's numerical error is about ±0.08 eV, mostly from the basis. The error of the conduction bottoms' distance is about ±0.08 eV.", "With spin–orbit coupling and the spins along c, the gap is 1.30 eV and the two spins' conduction bottoms lie 0.12 eV apart. The shifts are those of like states in PBEsol+U, at the edges' k-points and others near them in energy. They are found in a fixed potential, so any reordering of the d orbitals is left out. Self-consistent r²SCAN+U was tried first, but didn't finish, or didn't reach this state or find its like levels.", "With a weight Z as low as 0.60 the one-step correction is unreliable, which the numerical error doesn't cover."]}, "run_times": {"this_property": ["Our DFT code, r²SCAN+U single point with band energies (26 atoms, 144 k-points, bands at 4 k-points, spin-polarised): 28 s on 16 vCPUs (Intel Xeon)."]}}